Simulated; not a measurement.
{"formula": "C10H4F2O2S", "space_group": "Pnma", "property": "relaxed structure and formation energy", "method": {"name": "r²SCAN+rVV10", "program": "dft", "known_error": "On molecular and organic crystals with hydrogen in our tests, none with a Hubbard U, it put 14 formation energies 0.1 eV per atom below their measured enthalpies, and made volumes 5% too small, on average. Its competing phases and elements may have used any of our builds. Put on one zero, their energies agreed within 0.13 meV per atom in nine of ten, but about one magnetic run in fifty ended in another state."}, "notes": ["A learned potential took the relaxation's first steps, and DFT finished it. No distortion of lower symmetry was looked for, except any that an order of spins or orbitals brings, so the crystal may be unstable against one.", "The hull is built from a list of measured and predicted phases of these elements, in the same method. Most of those were relaxed by a learned potential and then loosely by DFT, which in a few left the potential's cell as it was.", "The formation energy leaves out zero-point energy, which matters with so much hydrogen.", "The cohesive energy is relative to free atoms, and not to free molecules.", "An organic compound can lie far above the hull and still keep, since its bonds change only over high barriers.", "The groups are judged by their atoms' distances, and leave out bonds to metals.", "A label such as C1 counts that element's sites, in the structure's order.", "The formation energy is relative to graphite, H₂ molecules, O₂ molecules, orthorhombic S₈ and F₂ molecules.", "Our list of phases has no other structure of this formula, so none was compared.", "In a crystal of molecules, the gap in r²SCAN+rVV10 was typically 35 to 45% narrower than by G₀W₀ in our tests."], "structure": {"cell": {"a": 19.739, "b": 11.493, "c": 3.65}, "sites": [["C", "8d", 0.0092, 0.1894, 0.1897], ["C", "8d", 0.0652, 0.1314, 0.3216], ["C", "8d", 0.1217, 0.1894, 0.4567], ["C", "8d", 0.2105, 0.6416, 0.3071], ["C", "8d", 0.2297, 0.1885, 0.694], ["H", "8d", 0.0337, 0.6405, 0.9117], ["H", "8d", 0.1968, 0.5512, 0.3343], ["O", "8d", 0.1743, 0.124, 0.5891], ["S", "4c", 0.3456, 0.25, 0.9144], ["F", "8d", 0.067, 0.0141, 0.3256]], "relaxed_in": "r²SCAN+rVV10", "before_relaxation": {"source": "a measured one from the Crystallography Open Database", "space_group": "Pnma", "cell": {"a": 19.837, "b": 11.59, "c": 3.708}, "sites": [["C", "8d", 0.0112, 0.1901, 0.1855], ["C", "8d", 0.0669, 0.1333, 0.3128], ["C", "8d", 0.1231, 0.19, 0.4431], ["C", "8d", 0.21, 0.6428, 0.2876], ["C", "8d", 0.231, 0.1891, 0.6761], ["H", "8d", 0.0254, 0.6461, 0.9], ["H", "8d", 0.198, 0.5665, 0.315], ["O", "8d", 0.1758, 0.1248, 0.5704], ["S", "4c", 0.3459, 0.25, 0.896], ["F", "8d", 0.0686, 0.0163, 0.316]]}}, "values": {"formation_energy_eV_per_atom": -0.27, "energy_above_hull_meV_per_atom": 377, "cohesive_energy_eV_per_atom": 5.37, "band_gap_eV": 3.49, "gap_is_direct": false, "least_direct_gap_eV": 3.77, "density_g_per_cm3": 1.81, "volume_Å3_per_atom": 10.9, "magnetic_order": "none", "covalent_groups_of_non_metals_per_formula_unit": {"C10H4F2O2S": 1}, "dimensions_of_bonding": 0, "is_polar": false, "nearest_neighbours_Å": {"C–H": 1.08, "C–F": 1.35, "C–C": 1.36, "C–O": 1.37, "C–S": 1.71}, "neighbours": {"C1": "1 H at 1.08 Å and 2 C at 1.38 and 1.39 Å (C–C–C 119°)", "C2": "1 F at 1.35 Å and 2 C at 1.38 and 1.39 Å", "C3 and C5": "1 O at 1.37 to 1.38 Å and 2 C at 1.36 to 1.41 Å", "C4": "1 H at 1.08 Å, 1 C at 1.36 Å and 1 S at 1.71 Å (C–C–S 110°)", "H1 and H2": "1 C at 1.08 Å", "O": "2 C at 1.37 and 1.38 Å (114° apart)", "S": "2 C at 1.71 Å (93° apart)", "F": "1 C at 1.35 Å"}, "lowest_mixture_of_other_formulas": [{"formula": "C", "share_of_atoms": 0.5}, {"formula": "(H3O)(HF)F", "space_group": "P2_1/c", "share_of_atoms": 0.368, "formation_energy_eV_per_atom": -1.46, "structure_is_from": "the Materials Project"}, {"formula": "CO2", "space_group": "Pa-3", "share_of_atoms": 0.079, "formation_energy_eV_per_atom": -1.384, "structure_is_from": "the Materials Project"}, {"formula": "S", "share_of_atoms": 0.053}], "energy_above_that_mixture_meV_per_atom": 377}, "measured": ["Measured at 120 K: a = 19.837 Å, b = 11.590 Å and c = 3.708 Å (Krompiec et al., Journal of Materials Chemistry C, 2018; COD 7237030). The relaxed volume is 2.9% smaller. In the measured cell, the relaxed fractional coordinates put every atom but H within 0.08 Å of its measured place, and every H within 0.20 Å. A measured place of H is often rough, above all where it was found with X-rays, which hardly see H and put it too near the atom that it is bonded to.", "Measured: volume 11.22 Å³/atom (120 K, diffraction)."], "notes_on_the_results": {"notes": ["The strongest bonds, judged by their lengths, form separate C₁₀H₄O₂SF₂ groups, and the shortest contact between those is H–O at 2.26 Å. Between atoms other than H it is F–F at 2.95 Å.", "No moments survive from a start with parallel spins.", "The band gap is indirect, from Γ to the zone-boundary point k = (0, 0, 0.5). The least direct gap lies at the zone-boundary point k = (0, 0, 0.5). Here k is in the reciprocal axes of the conventional cell."]}, "run_times": {"relaxation_and_ground_state": ["The learned potential PET-MAD, first guess at the structure, which DFT may not use (76 atoms): 20 s on 4 vCPUs (Intel Xeon).", "r²SCAN+rVV10 single point (76 atoms, 10 k-points, spin-polarised): 24 s on 16 vCPUs (Intel Xeon).", "r²SCAN+rVV10 relaxation, 2 runs (76 atoms): 19 s (60 k-points, 2 steps) and 30 s (10 k-points, 11 steps) on 16 vCPUs (Intel Xeon).", "r²SCAN+rVV10 single point with band energies, 3 runs (76 atoms, 12 k-points): from 16 s (bands at 6 k-points) to 25 s (bands at 21 k-points) on 16 vCPUs (Intel Xeon), summing to 60 s.", "Together these used 37 vCPU-minutes."]}}